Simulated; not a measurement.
{"material": "amorphous SiO₂/largely crystalline HfO₂ with an oxide layer of 75% Ti and 25% Ta", "family": "dipole layers between amorphous silica and largely crystalline hafnia", "design": {"dopant": "Ti", "codopant": "Ta", "share": 25}, "added_cations_1e14_per_cm2": {"Ta": 1.81, "Ti": 5.44}, "method": "Learned potentials made this structure. NEP89 quenched the two films, and PET-MAD relaxed them, and then, with every mass set to 25 u, melted the middle of the stack at 5000 K, held it at 3200 K for 4.5 ps, cooled it to 1400 K in 9 ps and then to 100 K, and relaxed it. r²SCAN at 500 eV (PAW, Γ point, dipole correction) then relaxed it for up to 12 steps, towards 0.12 eV/Å. Atoms tagged 0 stayed where the potentials put them, and those tagged 2 moved as one body. The undoped stacks' and crystalline oxides' values were calculated beforehand in the DFT code, with the same PAW files. A threshold shift is the vacuum step of a blank, which is the same stack with a layer of HfO₂, less this stack's.", "check_against_measurements": "This method missed its check: for six elements, differences between mean shifts were 0.32 V off, where 0.25 was allowed and predicting no change gives 0.44. That supports a large change's direction, and not its size. The other quantities are unchecked. Measured with Ti alone, in other stacks: about +0.25 V for 1 nm of its oxide (Maeng et al., Applied Physics Letters 96, 082905, 2010).", "limits": "There is no silicon channel, gate metal or fixed charge, and the layer was put at the interface by hand. The potentials have no explicit long-range electrostatics. PET-MAD's energies favour large dipoles more than r²SCAN's do, so it probably exaggerates differences between layers. The slab's free faces can set its gap. The melt's height is fixed by an assumed volume for each oxide, which the added thickness mostly repeats.", "note": "This is one small glass. Its step scatters from glass to glass by 0.6 to 1.2 V, depending on the layer, so only the mean of many is a prediction. A state's shares are as the DFT code divides it among the atoms, and another division would give other shares.", "zero_of_the_shifts": "The blank only adds HfO₂ to HfO₂, which should shift nothing, yet its vacuum step lies 0.26 ± 0.05 V from that of the stack with no layer, for an unknown cause. So the zero of these shifts is unsure by about that much, and those from the blank were mostly more negative than the measured ones.", "threshold_shift_of_all_cells_V": {"mean": -0.002, "standard_error": 0.066, "cells": 128, "mean_from_the_stack_with_no_layer": 0.263}, "r2SCAN": {"vacuum_step_hafnia_less_silica_eV": -1.906, "slab_gap_eV": 3.244, "highest_filled_state_shares": {"O": 0.95, "Si": 0.01, "Hf": 0.02, "Ti": 0.02, "Ta": 0.0}, "lowest_empty_state_shares": {"O": 0.19, "Si": 0.0, "Hf": 0.02, "Ti": 0.78, "Ta": 0.01}, "threshold_shift_V": 0.226, "largest_force_left_eV_per_angstrom": 0.181, "dopants": {"Ta": {"effective_coordination_number": 4.37, "oxygen_bond_angstrom": 1.904, "share_of_its_oxygens_on_Si": 0.0, "share_of_its_oxygens_on_Hf": 0.56}, "Ti": {"effective_coordination_number": 4.3, "oxygen_bond_angstrom": 1.878, "share_of_its_oxygens_on_Si": 0.23, "share_of_its_oxygens_on_Hf": 0.45}}, "Si_O_Si_bridges": 45, "oxygens_on_one_Si": 6, "O_O_bonds": 0}, "structure_from_the_learned_potentials": {"cell_angstrom": [10.5, 10.5, 29.0], "elements": "O O Si O O Si O Si Si O O O Si O O O O O O O O O O Si O O O O O Si Si O Si Si O O O O Si O O O O Si Si O Si Si Si O O Si Si O Si O O O Si O O O Si O Si O O Si O O O Si O O Hf O O O Hf O Hf O O O O O O Hf O O Hf O O O O O Hf O Hf O Hf O Hf O Hf Hf O Hf Hf Hf O Hf O O Hf O O Hf O Hf O Hf O O O O O O O O Hf Hf O Hf O O O O Hf O Hf O O O Ti O Ta Ti O Ti O O O Ti O O Ta O O O O Ti O O O O Ti O O", "tags": "1011100100000111101111000110011001011110001000101000001011010010000110101212212112111221121111211222112222122221212121221122122111121112222112121111111111111111111111111", "positions_angstrom": [[6.632, 7.748, 11.261], [4.267, 9.809, 8.67], [1.792, 1.087, 11.42], [0.203, 3.138, 13.302], [0.308, 1.681, 11.115], [1.011, 0.326, 6.623], [6.202, 9.382, 6.75], [7.773, 0.175, 11.887], [4.406, 6.244, 7.092], [1.91, 1.123, 5.521], [3.037, 5.492, 7.482], [6.726, 3.792, 5.062], [10.164, 8.204, 6.51], [1.129, 6.456, 9.849], [8.845, 0.776, 12.93], [1.791, 10.141, 12.161], [8.54, 3.144, 11.536], [7.624, 4.59, 7.48], [2.324, 8.812, 10.075], [6.588, 9.94, 12.722], [2.477, 2.104, 12.474], [2.66, 0.93, 10.069], [8.337, 10.475, 7.74], [10.288, 6.881, 9.052], [7.386, 8.302, 8.789], [2.09, 4.063, 9.307], [8.47, 9.56, 10.918], [5.408, 3.419, 7.344], [9.9, 5.67, 8.046], [2.705, 8.897, 11.66], [5.719, 8.636, 12.289], [10.489, 1.35, 7.328], [3.357, 1.663, 6.048], [1.463, 5.004, 10.486], [8.288, 2.269, 6.408], [0.084, 4.313, 10.895], [2.196, 5.222, 11.958], [2.626, 3.288, 14.733], [7.906, 8.162, 10.311], [9.252, 4.658, 5.558], [2.946, 2.609, 7.329], [0.332, 9.541, 5.897], [8.2, 4.836, 16.78], [2.288, 4.052, 7.657], [7.985, 3.82, 6.09], [8.599, 2.178, 9.044], [7.656, 2.598, 10.294], [4.647, 9.438, 7.129], [2.769, 10.083, 9.172], [0.233, 6.815, 5.875], [1.908, 10.267, 7.847], [6.268, 4.406, 8.333], [8.918, 1.454, 7.647], [4.84, 5.424, 5.726], [1.625, 2.445, 13.824], [10.433, 8.205, 8.124], [2.39, 7.66, 12.6], [6.569, 3.707, 9.766], [7.622, 9.087, 7.404], [9.133, 7.106, 10.192], [4.16, 0.255, 6.276], [5.475, 5.844, 8.3], [10.137, 3.037, 11.757], [4.175, 7.852, 6.882], [10.364, 5.351, 6.513], [8.543, 8.26, 6.351], [1.026, 4.237, 6.656], [1.873, 6.264, 13.204], [8.344, 9.647, 18.187], [4.233, 2.712, 5.132], [7.006, 1.255, 10.921], [5.255, 3.833, 5.747], [3.575, 7.634, 16.664], [6.697, 0.744, 23.878], [6.967, 2.422, 19.739], [6.7, 4.243, 23.888], [1.446, 0.742, 23.878], [8.135, 0.811, 20.056], [2.741, 9.484, 23.509], [8.194, 6.718, 14.478], [7.316, 6.088, 19.894], [9.467, 2.491, 22.119], [5.54, 0.8, 20.291], [1.027, 1.086, 14.553], [2.899, 9.568, 14.907], [9.138, 7.743, 23.93], [6.745, 5.99, 21.926], [4.197, 4.478, 18.841], [5.548, 4.03, 20.244], [6.742, 9.493, 21.921], [1.42, 5.884, 19.752], [0.291, 0.747, 20.164], [3.327, 9.047, 19.106], [5.602, 9.628, 18.314], [6.746, 2.5, 21.924], [0.38, 2.58, 18.253], [4.797, 7.713, 18.395], [1.494, 5.988, 21.926], [2.744, 2.487, 23.512], [6.698, 7.745, 23.879], [6.993, 9.635, 19.798], [0.238, 4.253, 20.193], [7.993, 9.49, 23.504], [4.214, 9.486, 22.119], [0.08, 0.741, 22.404], [7.994, 2.489, 23.508], [3.652, 4.818, 16.817], [7.994, 5.99, 23.511], [2.742, 5.985, 23.514], [0.079, 7.74, 22.405], [3.887, 7.737, 23.936], [4.134, 0.592, 18.704], [3.892, 4.236, 23.938], [5.958, 5.893, 18.38], [5.328, 7.738, 22.408], [0.605, 7.711, 20.239], [4.216, 5.988, 22.125], [9.63, 0.805, 18.404], [1.445, 7.737, 23.881], [0.082, 4.241, 22.409], [2.715, 4.307, 20.181], [1.594, 9.554, 19.859], [9.138, 0.738, 23.929], [9.465, 9.492, 22.113], [9.758, 9.255, 14.442], [3.886, 0.732, 23.932], [1.496, 2.497, 21.925], [1.046, 5.6, 17.713], [8.067, 4.16, 19.842], [2.76, 0.78, 20.15], [4.685, 8.756, 15.305], [5.333, 4.24, 22.412], [9.202, 6.15, 18.91], [1.728, 2.536, 19.78], [8.184, 7.97, 19.951], [4.218, 2.49, 22.125], [1.492, 9.488, 21.922], [9.142, 4.239, 23.932], [5.328, 0.738, 22.406], [8.981, 7.48, 16.693], [9.459, 4.163, 18.309], [1.449, 4.24, 23.886], [8.04, 1.4, 15.397], [9.466, 5.99, 22.122], [4.112, 4.363, 15.192], [5.323, 7.911, 13.676], [7.2, 6.226, 15.967], [9.594, 0.577, 14.643], [2.754, 5.899, 14.582], [9.846, 7.533, 14.928], [5.698, 7.734, 20.259], [1.054, 7.81, 15.983], [5.322, 2.866, 15.294], [9.406, 8.072, 18.397], [4.313, 9.144, 11.658], [3.306, 6.371, 19.005], [6.354, 1.609, 16.13], [8.344, 2.391, 18.08], [0.359, 6.455, 13.746], [0.351, 9.32, 18.285], [10.224, 0.41, 16.452], [2.171, 6.463, 16.442], [5.845, 1.883, 17.963], [6.099, 7.756, 16.549], [3.429, 2.593, 18.545], [2.606, 0.299, 17.235], [1.583, 10.124, 16.002], [5.506, 0.055, 15.674], [5.728, 5.386, 15.139]]}, "structure_after_r2SCAN": {"cell_angstrom": [10.5, 10.5, 29.0], "elements": "O O Si O O Si O Si Si O O O Si O O O O O O O O O O Si O O O O O Si Si O Si Si O O O O Si O O O O Si Si O Si Si Si O O Si Si O Si O O O Si O O O Si O Si O O Si O O O Si O O Hf O O O Hf O Hf O O O O O O Hf O O Hf O O O O O Hf O Hf O Hf O Hf O Hf Hf O Hf Hf Hf O Hf O O Hf O O Hf O Hf O Hf O O O O O O O O Hf Hf O Hf O O O O Hf O Hf O O O Ti O Ta Ti O Ti O O O Ti O O Ta O O O O Ti O O O O Ti O O", "tags": "1011100100000111101111000110011001011110001000101000001011010010000110101212212112111221121111211222112222122221212121221122122111121112222112121111111111111111111111111", "positions_angstrom": [[6.642, 7.732, 11.299], [4.267, 9.809, 8.67], [1.76, 1.028, 11.405], [0.148, 3.092, 13.274], [0.298, 1.656, 11.077], [1.011, 0.326, 6.623], [6.202, 9.382, 6.75], [7.733, 0.177, 11.79], [4.406, 6.244, 7.092], [1.91, 1.123, 5.521], [3.037, 5.492, 7.482], [6.726, 3.792, 5.062], [10.164, 8.204, 6.51], [1.122, 6.428, 9.84], [8.852, 0.781, 12.775], [1.75, 10.068, 12.124], [8.504, 3.133, 11.523], [7.624, 4.59, 7.48], [2.333, 8.774, 10.045], [6.559, 9.975, 12.654], [2.42, 2.009, 12.507], [2.662, 0.898, 10.078], [8.337, 10.475, 7.74], [10.288, 6.881, 9.052], [7.386, 8.302, 8.789], [2.078, 4.024, 9.288], [8.445, 9.56, 10.85], [5.408, 3.419, 7.344], [9.9, 5.67, 8.046], [2.683, 8.827, 11.639], [5.725, 8.626, 12.332], [10.489, 1.35, 7.328], [3.357, 1.663, 6.048], [1.426, 4.954, 10.44], [8.288, 2.269, 6.408], [0.044, 4.272, 10.853], [2.186, 5.132, 11.887], [2.449, 3.099, 14.808], [7.891, 8.14, 10.309], [9.252, 4.658, 5.558], [2.946, 2.609, 7.329], [0.332, 9.541, 5.897], [7.829, 4.438, 16.489], [2.288, 4.052, 7.657], [7.985, 3.82, 6.09], [8.599, 2.178, 9.044], [7.631, 2.603, 10.27], [4.647, 9.438, 7.129], [2.768, 10.063, 9.167], [0.233, 6.815, 5.875], [1.908, 10.267, 7.847], [6.268, 4.406, 8.333], [8.918, 1.454, 7.647], [4.84, 5.424, 5.726], [1.496, 2.305, 13.816], [10.433, 8.205, 8.124], [2.306, 7.588, 12.556], [6.555, 3.724, 9.767], [7.622, 9.087, 7.404], [9.131, 7.097, 10.192], [4.16, 0.255, 6.276], [5.475, 5.844, 8.3], [10.099, 2.998, 11.723], [4.175, 7.852, 6.882], [10.364, 5.351, 6.513], [8.543, 8.26, 6.351], [1.026, 4.237, 6.656], [1.782, 6.17, 13.088], [7.925, 9.242, 17.919], [4.233, 2.712, 5.132], [6.953, 1.258, 10.846], [5.255, 3.833, 5.747], [3.385, 7.493, 16.555], [6.379, 0.353, 23.732], [6.568, 2.019, 19.637], [6.382, 3.853, 23.742], [1.128, 0.351, 23.733], [7.801, 0.419, 19.803], [2.424, 9.094, 23.364], [8.027, 6.464, 14.144], [7.009, 5.739, 19.762], [9.149, 2.101, 21.973], [5.215, 0.355, 20.148], [0.868, 0.916, 14.472], [3.032, 9.534, 14.844], [8.821, 7.353, 23.785], [6.427, 5.6, 21.781], [3.876, 4.022, 18.702], [5.175, 3.584, 20.153], [6.424, 9.103, 21.775], [1.146, 5.537, 19.594], [-0.042, 0.386, 19.993], [3.006, 8.595, 19.098], [5.189, 9.236, 18.078], [6.428, 2.11, 21.779], [-0.126, 2.205, 18.099], [4.446, 7.259, 18.337], [1.176, 5.597, 21.781], [2.426, 2.097, 23.366], [6.38, 7.354, 23.734], [6.631, 9.243, 19.594], [-0.108, 3.931, 19.966], [7.675, 9.1, 23.359], [3.896, 9.096, 21.973], [-0.238, 0.351, 22.259], [7.676, 2.099, 23.363], [3.511, 4.706, 16.737], [7.676, 5.6, 23.366], [2.425, 5.595, 23.368], [-0.239, 7.35, 22.26], [3.569, 7.347, 23.791], [3.772, 0.282, 18.556], [3.574, 3.846, 23.793], [5.622, 5.468, 18.376], [5.01, 7.348, 22.263], [0.318, 7.314, 20.136], [3.898, 5.598, 21.98], [9.316, 0.343, 18.205], [1.128, 7.347, 23.736], [-0.235, 3.85, 22.263], [2.358, 3.881, 20.016], [1.272, 9.169, 19.725], [8.82, 0.348, 23.784], [9.147, 9.101, 21.967], [9.365, 9.074, 14.162], [3.568, 0.342, 23.786], [1.178, 2.107, 21.78], [0.9, 5.654, 17.507], [7.697, 3.739, 19.623], [2.426, 0.43, 20.008], [4.785, 8.731, 15.469], [5.015, 3.85, 22.267], [8.801, 5.758, 18.627], [1.318, 2.161, 19.603], [7.893, 7.617, 19.767], [3.901, 2.1, 21.979], [1.174, 9.098, 21.777], [8.824, 3.848, 23.787], [5.01, 0.348, 22.261], [8.826, 7.112, 16.388], [8.995, 3.775, 18.105], [1.131, 3.85, 23.741], [7.951, 1.402, 15.156], [9.148, 5.6, 21.977], [3.96, 4.163, 15.14], [5.42, 7.985, 13.79], [7.015, 5.927, 15.617], [9.398, 0.422, 14.523], [2.575, 5.748, 14.482], [9.598, 7.378, 14.624], [5.442, 7.403, 20.127], [0.908, 7.888, 15.678], [5.216, 2.774, 15.428], [9.014, 7.7, 18.146], [4.29, 9.031, 11.698], [3.082, 5.945, 19.038], [6.409, 1.615, 16.218], [7.83, 1.94, 17.73], [0.238, 6.326, 13.558], [-0.114, 8.948, 18.249], [9.986, 0.022, 16.285], [1.946, 6.442, 16.198], [5.372, 1.724, 17.977], [5.991, 7.311, 16.498], [2.922, 2.221, 18.301], [2.208, -0.176, 17.236], [1.491, 9.843, 15.706], [5.664, -0.01, 15.771], [5.509, 5.209, 14.774]]}, "run_times": ["melt and quench of 2 cells with the learned potential PET-MAD, 64 runs (169 atoms): 2,321 to 8,262 s each on 4 vCPUs (AMD EPYC, Intel Xeon).", "r²SCAN relaxation, 128 runs (169 atoms): 108 to 1,834 s each on 16 vCPUs (AMD EPYC, Intel Xeon).", "HSE06 single point, 4 runs (169 atoms): 456 to 996 s each on 16 vCPUs (AMD EPYC, Intel Xeon)."]}